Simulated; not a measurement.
{"formula": "Y5CuZn4", "space_group": "P4/mmm", "property": "electric field gradients and quadrupole couplings", "method": {"name": "r²SCAN", "program": "dft", "known_error": "In our tests on 74 crystals, 83 quadrupole couplings of various elements lay typically 10% from the measured ones, and within 25% four times in five, though small ones can be far off."}, "notes": ["The gradients are for atoms at rest. Vzz is the tensor's principal value of largest size. A coupling is the size of eQVzz/h, for the isotope's tabulated quadrupole moment Q (Stone, IAEA, INDC(NDS)-0833, 2021). A site's number counts its element's sites in the structure's order."], "caution": "Some of these results are doubtful; see the notes after them.", "values": {"sites": {"Y1": {"Vzz_1e21_V_per_m2": -0.74, "asymmetry": 0.0}, "Y2": {"Vzz_1e21_V_per_m2": null}, "Y3": {"Vzz_1e21_V_per_m2": 0.11, "asymmetry": 0.0}, "Cu": {"Vzz_1e21_V_per_m2": -0.26, "asymmetry": 0.0, "Vzz_axis": "along c", "isotope": "63Cu", "quadrupole_coupling_size_MHz": 1.4, "highest_NQR_line_MHz": 0.701}, "Zn1": {"Vzz_1e21_V_per_m2": 0.04}, "Zn2": {"Vzz_1e21_V_per_m2": -0.15, "asymmetry": 0.0, "isotope": "67Zn", "quadrupole_coupling_size_MHz": 0.436, "highest_NQR_line_MHz": 0.131}}}, "structure": {"cell": {"a": 3.541, "c": 17.762}, "sites": [["Y", "1a", 0, 0, 0], ["Y", "2g", 0, 0, 0.202], ["Y", "2g", 0, 0, 0.4043], ["Cu", "1d", 0.5, 0.5, 0.5], ["Zn", "2h", 0.5, 0.5, 0.1012], ["Zn", "2h", 0.5, 0.5, 0.3019]], "relaxed_in": "r²SCAN", "starting_structure": "a calculated one from the Alexandria database"}, "ground_state": {"method": "r²SCAN", "program": "dft", "energy_above_hull_meV_per_atom": 6, "magnetic_order": "none"}, "notes_on_the_results": {"notes": ["In 10²¹ V/m², Vzz comes out as −0.05 (asymmetry 0.00) at Y2. That isn't given as a value, since it changes much with the k-points.", "By Löwdin's projections, Cu's d orbitals hold 9.70 electrons, and dxy + dx²−y² − (dxz + dyz)/2 − dz² is 0.00, with z along the axis of Vzz. These counts move charge from anions to cations, so they compare only between sites with like neighbours, and to about 0.03 electron. A positive imbalance makes Vzz more positive, but uneven p orbitals, which aren't counted, often outweigh it.", "At Y1, Y3, Zn1 and Zn2, a coarser mesh of k-points may change the gradient by up to a quarter, or by 0.04 × 10²¹ V/m² where it is small.", "At Zn1 the asymmetry comes out as 0.00, and 67Zn's coupling and highest NQR line as 0.116 and 0.035 MHz. Only Vzz is given as a value, and it shows only that the gradient is near zero, since in a metal so small a one may be mostly the k-mesh's noise."]}, "run_times": {"this_property": ["r²SCAN single point with electric field gradients, 2 runs (10 atoms): 12 s (900 k-points) and 18 s (1,734 k-points) on 16 vCPUs (AMD EPYC).", "r²SCAN single point (10 atoms, 392 k-points): 31 s on 4 vCPUs (AMD EPYC).", "Together these used 10 vCPU-minutes."]}}